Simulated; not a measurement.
{"step": "CHCHC* + O* → CCHC* + OH*", "face": "Rh(211)", "about": "Part of a network of reactions for the thermal atomic layer deposition of Rh on itself. The slab was cut from the crystal at rev-vdW-DF2's lattice (a = 3.811 Å), and is 8.4 Å thick, with its lowest 50% of atoms held. It has (111) terraces three atoms wide, between (100) steps. In rev-vdW-DF2's tests of this slab with Cl, CO and an adatom, a finer k-mesh than the energies' moved an energy of adsorption by up to 0.02 eV (1.3%), a wider cell (where the site was the same) by 0.006 eV (0.4%), and more held layers by 0.03 eV (1.7%), where the percentages are of those energies' mean size. The clean slab has no moment in rev-vdW-DF2, but r²SCAN+rVV10 has a magnetic state that is 2 meV an atom lower, which isn't used.", "method": "Plane-wave PAW DFT in our DFT code. rev-vdW-DF2 made the structures and vibrations, from starts that learned potentials proposed, and r²SCAN+rVV10, optB88-vdW and RPBE are single points on those structures. optB88-vdW is close kin to rev-vdW-DF2, so their agreement shows little, and RPBE has no dispersion, so it binds large fragments too weakly. A star marks what is adsorbed. Each fragment is alone in its cell on a clean face, where a film that grows is crowded and rough. Energies are electronic, with no zero-point energy unless they say so. The slab is Rh72, with its lowest 36 atoms held, in a cell of 1.07 nm² by 25 Å, with a dipole correction. Its k-mesh is 2×2 shifted for structures and 3×3 for energies, which are extrapolated from a Gaussian smearing of 0.2 eV. Each energy had a search for lower electronic states. rev-vdW-DF2's also tested for a magnet, and the other methods have spin only where it found one. Wavenumbers are with the slab held still, so by the reduced mass the stretch of a bond to one of its atoms is too low, by up to about half where that atom is much the lighter. Reactants and products are each at their lowest found, and apart, from runs that aren't among those timed here. Atoms count as bonded within 1.22 times the sum of their covalent radii plus 0.1 Å, and hollows of different stacking aren't told apart.", "search": "The learned potential PET-MAD began 18 scans and 40 guesses with the bonds half made, and refined the lowest, which it also tried at 24 other places. Another learned potential climbed from 32 copies of the lowest tops. DFT tried 4 of the lowest paths, and a lower one may exist. Moves between sites and conformers are taken to be faster than the step. One calculator jumped between all these structures, which is the likely cause of any warning on its trajectory's energy.", "known_errors": ["Against 15 barriers of small molecules on Ru, Rh, Ir and NiAl, derived from measurements (three are those of functionals that match molecular beams, one of them RPBE), the mean absolute error was 0.41 eV (46% of the mean size) in rev-vdW-DF2, 0.50 (55%) in r²SCAN+rVV10, 0.35 (39%) in optB88-vdW and 0.16 (18%) in RPBE. On average rev-vdW-DF2 put the 7 from the gas 0.56 eV (77%) too low, the 5 splittings on the surface 0.29 eV (31%) too low and the 3 recombinations 0.28 eV (22%) too high. In rev-vdW-DF2, 29 differences between them of over 0.2 eV (0.87 on average) were 58% off, and 86% had the right sign. So rev-vdW-DF2 missed our pass mark (0.2 eV and 25%, with differences under 50% off and 85% right in sign). RPBE met it. Trends between faces are barely tested. No measured case had a halogen, a precursor or a large ligand, or was on Mo or a silicide.", "A random 162 steps were searched again on PET-MAD alone, about three times as hard and from another seed. In rev-vdW-DF2 its top was over 0.1 eV lower (about 14% of a typical barrier) in 24, and that much higher in 11. Only 10 of the lower ones were converged saddles that lead to the products, and those were at most 0.5 eV lower.", "As a test of the program alone, VASP made r²SCAN+rVV10 single points on the same structures for 1099 steps of smaller fragments without spin. Its barriers differed from our DFT code's by a mean 0.004 eV (0.6% of their mean size), and by at most 0.03."], "outcome": "The top is a saddle that was converged on DFT's forces, with a negative curvature along its mode. DFT relaxations from its two sides gave the structures before and after it. Those could stop at 0.05 eV/Å, so either may be a shelf and no true minimum.", "top_above_the_reactants_eV": {"rev-vdW-DF2": 1.54, "r²SCAN+rVV10": 1.64, "optB88-vdW": 1.68, "RPBE": 1.83, "range": "0.29 eV, 17% of their mean size (0.14 eV without RPBE)"}, "reaction_energy_eV": {"rev-vdW-DF2": 0.25, "r²SCAN+rVV10": 0.18, "optB88-vdW": 0.33, "RPBE": 0.36, "range": "0.18 eV, 64% of their mean size (0.15 eV without RPBE)", "signs": "agree"}, "rates": {"about": "By transition-state theory, at kT/h over the highest in free energy of the top and the two sides, with no tunnelling, diffusion or count of equivalent paths. Where two fragments meet, a constant is per site, and is to be multiplied by both coverages. The adsorbate's atoms vibrate harmonically on a rigid slab, with imaginary modes and those under 50 cm⁻¹ raised to that, which understates the entropy of what is loosely bound.", "°C": [200, 300, 400], "forward": {"rev-vdW-DF2_zero_point_change_to_the_top_eV": -0.18, "rev-vdW-DF2_prefactor_over_the_top_at_300_°C_per_s": "7.7e+12", "log10_rate_constant_per_s": {"rev-vdW-DF2": [-1.7, 0.9, 2.7], "r²SCAN+rVV10": [-2.7, 0.1, 2.0], "optB88-vdW": [-3.2, -0.3, 1.7], "RPBE": [-4.8, -1.6, 0.6], "range": [3.1, 2.5, 2.1], "range_without_RPBE": [1.5, 1.2, 1.0]}}, "backward": {"rev-vdW-DF2_zero_point_change_to_the_top_eV": -0.15, "rev-vdW-DF2_prefactor_over_the_top_at_300_°C_per_s": "3.1e+12", "log10_rate_constant_per_s": {"rev-vdW-DF2": [0.3, 2.4, 3.9], "r²SCAN+rVV10": [-1.4, 1.0, 2.7], "optB88-vdW": [-0.4, 1.9, 3.5], "RPBE": [-1.6, 0.9, 2.6], "range": [1.9, 1.5, 1.3], "range_without_RPBE": [1.7, 1.4, 1.2]}}}, "in_rev-vdW-DF2": {"apart": {"CHCHC*": "C to 3 Rh; C to 1 Rh; C to 2 Rh", "O*": "O to 2 Rh", "CCHC*": "C to 3 Rh (×2); C to 1 Rh", "OH*": "O to 2 Rh"}, "along_the_path": {"before": {"eV_against_the_top_on_the_structures_mesh": -0.51, "parting_C4–H5_Å": 1.1, "forming_H5–O6_Å": 2.55, "bonded": "C to 4 Rh; C to 1 Rh; C to 2 Rh; O to 2 Rh"}, "top": {"eV_against_the_top_on_the_structures_mesh": 0.0, "parting_C4–H5_Å": 1.3, "forming_H5–O6_Å": 1.36, "bonded": "C to 4 Rh; C to 1 Rh; C to 3 Rh; O to 2 Rh"}, "after": {"eV_against_the_top_on_the_structures_mesh": -1.11, "parting_C4–H5_Å": 2.96, "forming_H5–O6_Å": 0.98, "bonded": "C to 4 Rh; C to 1 Rh; C to 3 Rh; O to 2 Rh"}}, "at_the_top": {"bonds_to_the_slab_Å": {"C1–Rh(s)": [2.05, 2.07, 2.16, 2.27], "C2–Rh(s)": [2.19], "C4–Rh(s)": [1.99, 2.08, 2.37], "O6–Rh(s)": [1.94, 2.0]}, "own_bonds_Å": {"C1–C2": 1.47, "C2–H3": 1.1, "C2–C4": 1.46, "C4–H5": 1.3}, "bader_charge_e": -1.18, "bader_charges_e": {"C1": -0.37, "C2": -0.07, "H3": 0.08, "C4": -0.39, "H5": 0.35, "O6": -0.79}, "work_function_eV": {"clean": 5.15, "with_it": 5.16}, "d_band_centre_of_the_bonded_atoms_when_clean_eV": -1.75, "largest_move_of_a_slab_atom_Å": 0.16, "wavenumbers_cm-1": "1325i 176 289 317 333 381 397 418 494 538 602 759 982 1028 1078 1159 1289 2999", "structure_Å": "C1 0.00 0.00 0.20; C2 1.09 0.68 0.91; H3 0.98 1.17 1.89; C4 2.30 0.00 0.44; H5 2.34 -1.18 0.97; O6 1.73 -2.38 1.21; Rh(s) -0.58 1.22 -1.36; Rh(s) 1.50 -0.53 -1.41; Rh(s) 0.06 -2.16 0.11; Rh(s) -1.99 -0.50 0.04; Rh(s) 1.84 2.09 -0.60; Rh(s) 3.98 0.35 -0.57; Rh(s) 2.22 -3.88 0.08"}}, "run_times": ["a search for a fragment's poses with the learned potential PET-MAD (77 atoms): 354 s on 16 vCPUs (AMD EPYC).", "a search for a step's saddles with the learned potential PET-MAD (78 atoms): 1,461 s on 16 vCPUs (AMD EPYC).", "rev-vdW-DF2 search for a saddle and its ends in our DFT code, with the learned potential PET-MAD choosing the steps, 2 runs (78 atoms): 398 to 1,179 s each on 16 vCPUs (AMD EPYC).", "rev-vdW-DF2 relaxation of a slab in our DFT code (72 atoms): 34 s on 16 vCPUs (AMD EPYC).", "rev-vdW-DF2 single point on a slab in our DFT code, with a search for lower electronic states, 3 runs (72 to 78 atoms): 25 to 614 s each on 16 vCPUs (AMD EPYC, Intel Xeon).", "r²SCAN+rVV10 single point on a slab in our DFT code, with a search for lower electronic states, 2 runs (72 to 78 atoms): 122 to 165 s each on 16 vCPUs (AMD EPYC).", "optB88-vdW single point on a slab in our DFT code, with a search for lower electronic states, 2 runs (72 to 78 atoms): 38 to 212 s each on 16 vCPUs (AMD EPYC, Intel Xeon).", "RPBE single point on a slab in our DFT code, with a search for lower electronic states, 2 runs (72 to 78 atoms): 29 to 114 s each on 16 vCPUs (AMD EPYC, Intel Xeon).", "searches for saddles and their ends with a learned potential, and not DFT (78 atoms): 20 s on one shared H100.", "rev-vdW-DF2 force constants of an adsorbate by finite differences in our DFT code (78 atoms): 756 s on 16 vCPUs (AMD EPYC)."]}